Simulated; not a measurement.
{"formula": "In2GeSe", "space_group": "I-42d", "property": "surface energy and band edges", "of": {"face": "(0 0 1)", "termination": "half a plane of In, with GeSe at 1.56 Å beneath it as cut"}, "method": {"name": "r²SCAN+rVV10 on a slab, with HSE06 for the band edges that are marked so", "program": "dft", "known_error": "In our tests on ten faces, ionisation energies were on average 0.4 eV off in HSE06 and 0.8 in r²SCAN, and up to 1.1 and 1.7 too low (MgO), and seven faces' affinities 0.3 and 0.4 eV off on average, and up to 0.9 and 1.2; the surface energy is untested."}, "notes": ["The cut leaves half of one plane on each side, and a face that ends in a whole plane can have very different values.", "The cut breaks 5.3 In–Ge (2.59 Å) and 5.3 In–Se (2.74 Å) bonds per nm², for the two new faces together.", "The slab is bare and stoichiometric. A learned potential (PET-OMat) chose its cut and starting positions, from which r²SCAN+rVV10 relaxed it, with its middle held. A reconstruction may have been missed."], "caution": "Some of these results are doubtful; see the notes after them.", "structure": {"cell": {"a": 6.122, "c": 12.458}, "sites": [["In", "8d", 0.2283, 0.25, 0.125], ["Ge", "4a", 0, 0, 0], ["Se", "4b", 0, 0, 0.5]], "relaxed_in": "r²SCAN+rVV10", "starting_structure": "a calculated one from the Alexandria database", "slab": {"atoms": 32, "thickness_A": 24.9, "surface_cell": {"a": 6.12, "b": 6.12, "gamma": 90.0}}}, "values": {"surface_energy_J_per_m2": 0.75, "ionisation_energy_eV": 4.75, "electron_affinity_eV": 4.53, "ionisation_energy_hse06_eV": 4.84, "electron_affinity_hse06_eV": 4.35, "gap_at_face_eV": 0.22, "tensile_surface_stress_averaged_over_directions_N_per_m": 0.4, "outer_atoms_move_out_from_slab_middle_A": {"In": -1.25}}, "ground_state": {"method": "r²SCAN+rVV10", "program": "dft", "energy_above_hull_meV_per_atom": 15, "magnetic_order": "none"}, "notes_on_the_results": {"notes": ["Relaxing moves In atoms by up to 1.3 Å, so the values are of a face that has rearranged, and may no longer end as it was cut.", "The remaining notes are on the crystal's structure and ground state.", "In r²SCAN+rVV10, a gap as narrow as this crystal's is often half the real one, or less."]}, "run_times": {"this_property": ["The learned potential PET-OMat, first guess at the structure, which DFT may not use (8 atoms): 11 s on 4 vCPUs (AMD EPYC).", "The learned potential PET-OMat, screening and relaxations of candidate slabs, 3 runs (at most 128 atoms): from 48 s (1 face) to 4.3 min (13 faces) on 16 vCPUs, summing to 6.2 min.", "r²SCAN+rVV10 relaxation in a fixed cell, 8 runs (cell with vacuum): from 27 s (24 atoms, 9 k-points, 6 steps) to 2.8 min (64 atoms, 8 k-points, 8 steps) on 16 vCPUs (AMD EPYC), summing to 12 min.", "r²SCAN+rVV10 single point, 7 runs: from 20 s (8 atoms, 150 k-points) to 69 s (24 atoms, 16 k-points, cell with vacuum) on 4 vCPUs, summing to 5.0 min.", "r²SCAN+rVV10 single point, 16 runs: from 26 s (16 atoms, 84 k-points) to 5.9 min (64 atoms, 40 k-points, cell with vacuum) on 16 vCPUs (AMD EPYC), summing to 23 min.", "r²SCAN+rVV10 single point with band energies, 4 runs (cell with vacuum): from 62 s (32 atoms, 25 k-points, bands at 16 k-points) to 4.4 min (64 atoms, 12 k-points, bands at 17 k-points) on 16 vCPUs (AMD EPYC), summing to 9.9 min.", "r²SCAN+rVV10 single point with band energies (8 atoms, 75 k-points, bands at 1 k-point): 11 s on 4 vCPUs (AMD EPYC).", "HSE06 single point (8 atoms, 75 k-points): 15 s on 16 vCPUs (AMD EPYC).", "HSE06 single point with band energies (8 atoms, 75 k-points, bands at 3 k-points): 75 s on 16 vCPUs (AMD EPYC).", "HSE06 single point, 2 runs (24 atoms, 9 k-points, cell with vacuum): 8.6 to 10 min each on 16 vCPUs (AMD EPYC).", "HSE06 single point, 2 runs (48 atoms, 6 k-points, cell with vacuum): 36 min to 3.0 h each on 32 vCPUs (AMD EPYC).", "Together these used 135 vCPU-hours.", "These runs were for 5 cuts of its faces together."]}}